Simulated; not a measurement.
{"formula": "BaAlH5", "space_group": "Pna2_1", "property": "dielectric response", "method": {"name": "r²SCAN perturbation theory, at 0 K", "program": "dft", "known_error": "In our tests against measurements, in r²SCAN, electronic permittivities of main-group and closed-shell compounds were typically 4% too high (65 crystals), and static ones under 20 were 4% off (85, mostly measured at room temperature)."}, "notes": ["The indices and the reflectance, at normal incidence, hold well below the gap and above the vibrations, and the polarisability is by Clausius and Mossotti's relation. A single permittivity is a mean over directions, and the single index and the reflectance follow from the mean electronic permittivity. The principal indices are listed lowest first, and the birefringence is their spread.", "Tensors have x along a and y in the plane of a and b, and a Born tensor is that of the atom at its site's listed position, with a row for each direction of the field. An element's sites are numbered in the structure's order.", "The listed frequencies are harmonic, at Γ and transverse, with each degenerate set given once. Stability away from Γ wasn't calculated.", "The static permittivity is for a cell that keeps its shape, so it leaves out any part from a piezoelectric strain.", "The remaining notes are on the crystal's structure and ground state.", "The gap in r²SCAN is typically 20 to 30% too narrow, by our tests."], "values": {"static_permittivity": 15.4, "electronic_permittivity": 4.33, "ionic_permittivity": 11.0, "refractive_index": 2.08, "principal_refractive_indices": [2.069, 2.076, 2.094], "birefringence": 0.025, "reflectance_below_the_gap": 0.123, "electronic_polarisability_Å3_per_formula_unit": 10.3, "static_permittivity_tensor": [[17.8, 0, 0], [0, 14.6, 0], [0, 0, 13.7]], "electronic_permittivity_tensor": [[4.31, 0, 0], [0, 4.28, 0], [0, 0, 4.39]], "born_charges_e": [{"site": "Ba", "mean": 2.63, "tensor": [[2.7, -0.32, -0.04], [-0.32, 2.56, -0.08], [-0.02, -0.08, 2.62]]}, {"site": "Al", "mean": 2.21, "tensor": [[1.98, 0.2, -0.07], [0.12, 2.18, -0.04], [0.04, 0.19, 2.48]]}, {"site": "H1", "mean": -1.03, "tensor": [[-0.79, -0.09, 0.15], [-0.09, -1.06, 0.38], [0.17, 0.38, -1.23]]}, {"site": "H2", "mean": -0.93, "tensor": [[-0.92, -0.05, 0.07], [-0.02, -0.87, 0.11], [0.06, 0.11, -1.0]]}, {"site": "H3", "mean": -0.99, "tensor": [[-0.93, -0.13, -0.01], [-0.08, -1.13, -0.08], [0, -0.01, -0.9]]}, {"site": "H4", "mean": -0.93, "tensor": [[-1.05, -0.01, -0.02], [0.14, -0.76, 0.05], [-0.02, 0.08, -0.99]]}, {"site": "H5", "mean": -0.96, "tensor": [[-1.0, 0.08, -0.08], [0.03, -0.91, -0.05], [-0.11, -0.05, -0.98]]}], "infrared_active_frequencies_cm-1": [55, 67, 76, 78, 80, 82, 127, 139, 160, 175, 206, 216, 257, 259, 262, 329, 484, 498, 538, 585, 618, 647, 659, 671, 675, 693, 733, 764, 786, 794, 807, 829, 874, 888, 910, 914, 924, 931, 963, 983, 988, 991, 1031, 1036, 1038, 1305, 1317, 1317, 1353, 1391, 1407, 1469, 1470, 1487, 1502, 1549, 1579, 1600, 1741, 1744], "permittivity_that_each_adds": [0.01, 0.05, 0.17, 0.05, 0.24, 0.41, 2.64, 1.64, 0.05, 1.1, 0.09, 0.01, 0.01, 0.0, 0.01, 0.1, 0.0, 0.0, 0.07, 0.04, 0.13, 0.19, 0.0, 0.16, 0.25, 1.66, 0.0, 0.0, 0.68, 0.77, 0.01, 0.03, 0.03, 0.03, 0.0, 0.03, 0.0, 0.01, 0.02, 0.01, 0.0, 0.0, 0.0, 0.0, 0.0, 0.01, 0.01, 0.0, 0.05, 0.0, 0.05, 0.04, 0.06, 0.01, 0.06, 0.0, 0.03, 0.02, 0.01, 0.0], "other_optical_frequencies_cm-1": [85, 88, 109, 166, 218, 261, 421, 547, 688, 715, 752, 804, 831, 981, 996, 1057, 1319, 1443, 1492, 1581, 1599], "highest_polar_longitudinal_frequency_cm-1": 1750}, "structure": {"cell": {"a": 9.171, "b": 7.039, "c": 5.084}, "sites": [["Ba", "4a", 0.1864, 0.1549, 0], ["Al", "4a", 0.0409, 0.6535, 0.0264], ["H", "4a", 0.0078, 0.5524, 0.3473], ["H", "4a", 0.0781, 0.7865, 0.7534], ["H", "4a", 0.0843, 0.8421, 0.2308], ["H", "4a", 0.1406, 0.3038, 0.5219], ["H", "4a", 0.2062, 0.5436, 0.0408]], "relaxed_in": "r²SCAN", "starting_structure": "a calculated one from the Materials Project"}, "ground_state": {"method": "r²SCAN", "program": "dft", "energy_above_hull_meV_per_atom": 0, "magnetic_order": "none"}, "notes_on_the_results": {"notes": ["Of the 11.0 that the ions add to the mean permittivity, 2.64 comes from the vibration at 127 cm⁻¹ (kinetic energy 59% Al, 23% H and 17% Ba), 1.66 from that at 693 cm⁻¹ (89% H and 11% Al) and 1.64 from that at 139 cm⁻¹ (70% Al, 18% Ba and 12% H). The lowest vibration that adds 0.1 or more is at 76 cm⁻¹ (92% Ba), and adds 0.17. The polar vibrations' mean frequency, weighted by what each adds and taken over inverse squares, is 159 cm⁻¹.", "The lowest optical vibration's kinetic energy is 99% Ba, and the highest one's 100% H."]}, "run_times": {"this_property": ["r²SCAN DFPT Γ-point phonons, permittivity and Born charges with their ground state (28 atoms, 36 k-points, further k-points of its own for the field's response): 68 s on 16 vCPUs (Intel Xeon)."]}}